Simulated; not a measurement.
{"formula": "Ba5(BO3)3F", "space_group": "Pnma", "property": "relaxed structure and ground state", "method": {"name": "r²SCAN+D4", "program": "dft", "in_general": "The crystal is relaxed with density functional theory in a plane-wave PAW code, using r²SCAN+D4, with spin. That is r²SCAN, a meta-GGA functional, with the D4 correction for dispersion forces. DFT starts from a learned potential's guess (PET-MAD or PET-OMat) where that lies near the starting structure, and from the starting structure too where the guess goes far. A few collinear magnetic orders are tried wherever a moment survives, and the relaxation keeps the starting symmetry unless such an order lowers it. All this is at 0 K, for perfectly ordered crystals, without zero-point energy, spin–orbit coupling or a Hubbard U. D4 adds an attraction between pairs of atoms, whose strength goes by their elements, their numbers of neighbours and their estimated charges, and a term for triples. For many elements the pairs' strength can change abruptly with the number of neighbours, which put steps of up to 40 meV per atom in the energies of their measured crystals as we scaled the cells. Such steps turned up with Be, Na, Mg, K, Ca, Cr, Mn, Fe, Co, Ni, Rb, Sr, Tc, Ru, Pd, In, Sn, Cs, Ba, Eu, Re, Os, Tl and Pb, though seldom with some of them. Smaller ones, of up to about 7 meV per atom, also turned up with some of the other elements, most often Mo and W."}, "notes": ["The dispersion term of r²SCAN+D4 can change abruptly with an atom's number of neighbours. As we scaled measured crystals' cells, this put steps of up to 10 meV per atom in the energies of some with Ba. We didn't check this crystal or its elements' references for such a step. One could make its cell and energy wrong."], "structure": {"cell": {"a": 7.6, "b": 14.773, "c": 10.286}, "sites": [["Ba", "4c", 0.2119, 0.25, 0.0214], ["Ba", "8d", 0.027, 0.6102, 0.2518], ["Ba", "8d", 0.2436, 0.1195, 0.3738], ["B", "4c", 0.2198, 0.25, 0.6144], ["B", "8d", 0.1988, 0.0403, 0.06], ["O", "4c", 0.0649, 0.25, 0.5452], ["O", "4c", 0.2182, 0.25, 0.7494], ["O", "4c", 0.3791, 0.25, 0.5503], ["O", "8d", 0.0905, 0.0886, 0.1427], ["O", "8d", 0.2187, 0.0372, 0.6047], ["O", "8d", 0.2251, 0.0683, 0.9329], ["F", "4c", 0.3986, 0.25, 0.2355]], "relaxed_in": "r²SCAN+D4", "starting_structure": "a measured one from the Crystallography Open Database", "before_relaxation": {"space_group": "Pnma", "cell": {"a": 7.608, "b": 14.83, "c": 10.287}, "sites": [["Ba", "4c", 0.2123, 0.25, 0.0207], ["Ba", "8d", 0.0262, 0.6101, 0.2517], ["Ba", "8d", 0.2441, 0.1195, 0.3737], ["B", "4c", 0.2194, 0.25, 0.6147], ["B", "8d", 0.1996, 0.0407, 0.0597], ["O", "4c", 0.0654, 0.25, 0.5461], ["O", "4c", 0.2187, 0.25, 0.7494], ["O", "4c", 0.3794, 0.25, 0.5507], ["O", "8d", 0.0919, 0.0884, 0.1428], ["O", "8d", 0.2193, 0.0373, 0.6052], ["O", "8d", 0.2265, 0.0685, 0.9336], ["F", "4c", 0.3984, 0.25, 0.2351]]}}, "values": {"volume_Å3_per_atom": 16.04, "density_g_per_cm3": 5.07, "formation_energy_eV_per_atom": -3.171, "band_gap_eV": 4.69, "least_direct_gap_eV": 4.69, "magnetic_order": "none"}, "measured": ["Measured at an unlisted temperature: a = 7.608 Å, b = 14.830 Å and c = 10.287 Å (Rashchenko et al., Journal of Applied Crystallography, 2013; COD 2300387). The relaxed volume is 0.5% smaller. In the measured cell, the relaxed fractional coordinates put every atom within 0.02 Å of its measured place."], "notes_on_the_results": {"notes": ["Relaxed Ba₅(BO₃)₃F: space group Pnma, 72 atoms in the primitive cell, 16.04 Å³ per atom, 5.07 g/cm³", "Neighbours: Ba1 has 1 F at 2.62 Å and 7 O at 2.63 to 2.84 Å [1 more F at 3.45 Å]. Ba2 has 9 O at 2.61 to 3.18 Å. Ba3 has 2 F at 2.67 and 3.44 Å and 6 O at 2.68 to 2.94 Å [1 more O at 3.62 Å]. B1 and B2 have 3 O at 1.38 to 1.39 Å. O1, O2 and O3 have 1 B at 1.38 to 1.39 Å and 5 Ba at 2.63 to 3.02 Å. O4 and O6 have 1 B at 1.38 to 1.39 Å and 4 Ba at 2.68 to 3.18 Å. O5 has 1 B at 1.38 Å and 3 Ba (1 at 2.61 and 2 at 2.68 Å). F has 6 Ba (3 at 2.62 to 2.67 and 3 at 3.44 to 3.45 Å). The shortest Ba–B distance is 3.07 Å and Ba–Ba 3.80 Å.", "Formation energy: −3.171 eV per atom, from bcc Ba (space group Im-3m), α-rhombohedral B (space group R-3m), O₂ molecules and F₂ molecules.", "Magnetism: no moments survive from a start with parallel spins.", "Band gap (r²SCAN+D4): 4.69 eV, direct, at Γ."]}, "run_times": {"this_calculation": ["The learned potential PET-MAD, first guess at the structure, which DFT may not use (72 atoms): 19 s on 4 vCPUs (AMD EPYC).", "r²SCAN+D4 single point, 2 runs (72 atoms): 32 s (12 k-points, spin-polarised) and 38 s (36 k-points) on 16 vCPUs.", "r²SCAN+D4 relaxation (72 atoms, 12 k-points, 5 steps): 26 s on 16 vCPUs (AMD EPYC).", "r²SCAN+D4 single point with band energies, 2 runs (72 atoms, 12 k-points): 20 s (bands at 4 k-points) and 37 s (bands at 28 k-points) on 16 vCPUs (AMD EPYC).", "Together these used 42 vCPU-minutes."]}}